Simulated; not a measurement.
{"formula": "K2CuCrSe4", "space_group": "Fddd", "property": "relaxed structure and formation energy", "method": {"name": "r²SCAN+rVV10", "program": "dft"}, "notes": ["A learned potential took the relaxation's first steps, and DFT finished it. No distortion of lower symmetry was looked for, except any that an order of spins or orbitals brings, so the crystal may be unstable against one.", "The hull is built from a list of measured and predicted phases of these elements, in the same method. Most of those were relaxed by a learned potential and then loosely by DFT, which in a few left the potential's cell as it was.", "In our tests the cohesive energies of 22 transition metals missed by 0.4 eV per atom on average, and a compound carries its elements' errors in proportion.", "The states at the Fermi level are averaged over about 0.1 eV.", "The formation energy is relative to bcc K, fcc Cu, antiferromagnetic bcc Cr and trigonal Se.", "Our list of phases has no other structure of this formula, so none was compared.", "Without a U, r²SCAN+rVV10 can turn an insulating sulfide or selenide with moments into a metal, as r²SCAN did GaV₄S₈ in our tests, though most such metals had no gap in HSE06 either.", "r²SCAN+rVV10 can give a metal moments that are too large, or that the real one lacks, and can choose the wrong order."], "caution": "Some of these results are doubtful; see the notes after them.", "values": {"formation_energy_eV_per_atom": -0.843, "energy_above_hull_meV_per_atom": 77, "cohesive_energy_eV_per_atom": 3.41, "band_gap_eV": 0.0, "states_at_fermi_level_per_eV_per_atom": 0.41, "unenhanced_sommerfeld_coefficient_mJ_per_K2_per_mol_of_atoms": 0.96, "density_g_per_cm3": 4.03, "volume_Å3_per_atom": 26.26, "magnetic_order": "ferromagnetic", "kind_of_order_is_decided_in_this_method": false, "net_moment_μB_per_formula_unit": 1.0, "dimensions_of_bonding": 3, "is_polar": false, "nearest_neighbours_Å": {"Cr–Se": 2.28, "Cu–Se": 2.39, "K–Se": 3.35}, "neighbours": {"K": "8 Se at 3.35 to 3.50 Å", "Cu": "4 Se at 2.39 Å and 2 Cr at 2.83 Å [CuSe₄ tetrahedron, angles 102 to 113°]", "Cr": "4 Se at 2.28 Å and 2 Cu at 2.83 Å [CrSe₄ tetrahedron]", "Se": "1 Cr at 2.28 Å, 1 Cu at 2.39 Å (Cr–Se–Cu 74°) and 4 K at 3.35 to 3.50 Å"}, "shortest_distances_of_other_pairs_Å": {"K–Cu": 3.87, "K–Cr": 3.87}, "lowest_mixture_of_other_formulas": [{"formula": "KCrSe2", "space_group": "R-3m", "share_of_atoms": 0.409, "formation_energy_eV_per_atom": -1.133, "structure_is_by_analogy": true}, {"formula": "KCu2Se2", "space_group": "I4/mmm", "share_of_atoms": 0.284, "formation_energy_eV_per_atom": -0.643, "structure_is_from": "the Materials Project"}, {"formula": "K2Se3", "space_group": "Cmc2_1", "share_of_atoms": 0.227, "formation_energy_eV_per_atom": -0.957, "structure_is_from": "the Materials Project"}, {"formula": "CuCr2Se4", "space_group": "Fd-3m", "share_of_atoms": 0.08, "formation_energy_eV_per_atom": -0.708, "structure_is_from": "the Materials Project"}], "energy_above_that_mixture_meV_per_atom": 77}, "structure": {"origin_choice": 2, "cell": {"a": 5.656, "b": 12.904, "c": 23.024}, "sites": [["K", "16g", 0.125, 0.125, 0.4443], ["Cu", "8a", 0.125, 0.125, 0.125], ["Cr", "8b", 0.125, 0.125, 0.625], ["Se", "32h", 0.1091, 0.2731, 0.9321]], "relaxed_in": "r²SCAN+rVV10", "before_relaxation": {"source": "a calculated one, made by putting other elements into a structure from the Materials Project or the Crystallography Open Database and relaxing it with the learned potential PET-OMat", "space_group": "Fddd", "origin_choice": 2, "cell": {"a": 5.637, "b": 13.442, "c": 23.645}, "sites": [["K", "16g", 0.125, 0.125, 0.4443], ["Cu", "8a", 0.125, 0.125, 0.125], ["Cr", "8b", 0.125, 0.125, 0.625], ["Se", "32h", 0.1056, 0.2758, 0.9312]]}}, "notes_on_the_results": {"notes": ["Through its 4 Se, Cu shares edges with 2 Cr. Through its 4 Se, Cr shares edges with 2 Cu. That count leaves out K.", "The magnetic order is undecided, since the lowest states are too close to rank with confidence."], "on_the_method": {"known_error": "On compounds with a large volume per atom in our tests, it missed measured formation enthalpies by 0.06 eV per atom and volumes by 1.7% on average. Its competing phases and elements may have used any of our builds. Put on one zero, their energies agreed within 0.13 meV per atom in nine of ten, but about one magnetic run in fifty ended in another state."}}, "run_times": {"relaxation_and_ground_state": ["The learned potential PET-OMat, first guess at the structure, which DFT may not use (16 atoms): 11 s on 4 vCPUs (AMD EPYC).", "r²SCAN+rVV10 single point (16 atoms, 20 k-points, spin-polarised): 35 s on 4 vCPUs (Intel Xeon).", "r²SCAN+rVV10 single point, 16 runs: from 10 s (16 atoms, 160 k-points, light settings) to 2.7 min (32 atoms, 80 k-points, spin-polarised, light settings) on 16 vCPUs, summing to 18 min.", "r²SCAN+rVV10 relaxation (16 atoms, 120 k-points, spin-polarised, 5 steps): 46 s on 16 vCPUs (Intel Xeon).", "r²SCAN+rVV10 single point with band energies, 3 runs (16 atoms, 320 k-points, spin-polarised): from 24 s (bands at 10 k-points) to 79 s (bands at 30 k-points) on 16 vCPUs, summing to 2.7 min.", "Together these used 5.8 vCPU-hours."]}}